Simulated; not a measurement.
{"formula": "CaMnF4", "space_group": "P4/nbm", "property": "band gap and magnetic moments under pressure", "method": {"name": "r²SCAN+U (U = 1.7 eV on Mn), from cells of slightly less and more volume with the shape and atoms relaxed, at 0 K", "program": "dft", "known_error": "In our tests of r²SCAN on nine mostly stiff crystals without moments, the gap's dE/d ln V was on average 1.0 eV from the measured one and its dE/dP 7 meV per GPa, though a soft crystal's error per GPa can be many times that, and those tests say nothing of a magnet's slopes."}, "notes": ["The remaining notes are on the crystal's structure and ground state.", "In our tests on five chlorides and bromides, the gap in r²SCAN with a U was up to 1.5 eV too narrow. We have tested no fluoride, whose gap may be several eV too narrow.", "r²SCAN+U can choose the wrong magnetic order, or give one to a crystal that really has none."], "caution": "Some of these results are doubtful; see the notes after them.", "values": {"gap_slope_with_pressure_meV_per_GPa": 25.9, "gap_slope_with_log_volume_eV": -1.96, "least_direct_gap_slope_with_log_volume_eV": -2.66, "log_moment_slope_with_log_volume": 0.06, "hydrostatic_bulk_modulus_GPa": 75.9}, "structure": {"origin_choice": 2, "cell": {"a": 5.39, "c": 5.301}, "sites": [["Ca", "2a", 0.25, 0.25, 0], ["Mn", "2d", 0.75, 0.25, 0.5], ["F", "8m", 0.0399, 0.9601, 0.251]], "relaxed_in": "r²SCAN+U (U = 1.7 eV on Mn)", "starting_structure": "a calculated one from the Alexandria database"}, "ground_state": {"method": "r²SCAN+U", "program": "dft", "energy_above_hull_meV_per_atom": 13, "band_gap_eV": 4.98, "magnetic_order": "antiferromagnetic"}, "notes_on_the_results": {"notes": ["With 2% less and more volume (steps of 0.02 in ln V), and the shape and atoms relaxed, in the same magnetic order, the pressure changes by +1.60 and −1.44 GPa, which is a bulk modulus of 75.9 GPa. Each 1% of volume changes a by 0.38% and c by 0.25%.", "The r²SCAN+U gap changes by +36 meV when squeezed and by −42 meV when stretched, so dE/d ln V is −1.96 eV and dE/dP is 25.9 meV per GPa.", "The least direct gap changes by +51 meV when squeezed and by −56 meV when stretched, so its dE/d ln V is −2.66 eV and its dE/dP is 35.0 meV per GPa.", "The integral of the spin density's size, which is 0.82 μB per atom, changes by −0.13% when squeezed and by +0.12% when stretched, so d ln m/d ln V is 0.06.", "In this method a strain lowers the structure's energy, so it is mechanically unstable, and these results are for it with its symmetry kept.", "The remaining notes are on the crystal's structure and ground state.", "The crystal's relaxation moved far from the starting structure.", "The crystal's relaxation began in space group Pnc2 with 12 atoms in the primitive cell, and ended within 0.03 Å of the higher symmetry of space group P4/nbm."]}, "run_times": {"this_property": ["r²SCAN+U relaxation in a fixed cell, 6 runs (12 atoms, 250 k-points, spin-polarised): from 10 s (1 step) to 74 s (4 steps) on 16 vCPUs, summing to 4.0 min.", "r²SCAN+U single point with band energies, 3 runs (12 atoms, 250 k-points, spin-polarised): from 25 s (bands at 69 k-points) to 29 s (bands at 47 k-points) on 16 vCPUs (Intel Xeon), summing to 80 s.", "Together these used 85 vCPU-minutes."]}}